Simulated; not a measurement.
{"formula": "Ta5Nb7", "space_group": "Cmmm", "property": "electric field gradients and quadrupole couplings", "method": {"name": "r²SCAN", "program": "dft", "known_error": "In our tests on 74 crystals, 83 quadrupole couplings of various elements lay typically 10% from the measured ones, and within 25% four times in five, though small ones can be far off."}, "notes": ["Spin–orbit coupling is left out, which can move the gradients at and beside Ta. In our tests it moved some heavy elements' by next to nothing, and Bi's in Bi₂Se₃ by over half."], "caution": "Some of these results are doubtful; see the notes after them.", "structure": {"cell": {"a": 6.61, "b": 19.824, "c": 3.301}, "sites": [["Ta", "2a", 0, 0, 0], ["Ta", "4f", 0.25, 0.25, 0.5], ["Ta", "4i", 0, 0.165, 0], ["Nb", "2b", 0.5, 0, 0], ["Nb", "4i", 0, 0.333, 0], ["Nb", "8q", 0.248, 0.4165, 0.5]], "relaxed_in": "r²SCAN", "starting_structure": "a calculated one from the Alexandria database"}, "values": {"sites": null}, "ground_state": {"method": "r²SCAN", "program": "dft", "energy_above_hull_meV_per_atom": 3, "magnetic_order": "none"}, "notes_on_the_results": {"notes": ["The gradients are for atoms at rest. Vzz is the tensor's principal value of largest size, in 10²¹ V/m², and η its asymmetry. C_Q is the size of eQVzz/h, for ⁹³Nb, which has spin 9/2 and Q = −320 mb (Stone, IAEA, INDC(NDS)-0833, 2021). A site's number counts its element's sites in the structure's order. None is given as a value, since a gradient at Nb didn't settle.", "The gradient at Nb1 didn't settle, since its Vzz of about −1.11 changes by 0.34 on a coarser mesh of k-points.", "The gradient at Nb2 didn't settle, since its Vzz of about −0.64 changes by 0.19 on a coarser mesh of k-points.", "The gradient at Nb3 didn't settle, since its Vzz of about −0.46 changes by 0.30 on a coarser mesh of k-points.", "Vzz at other sites: Ta1 +2.97, Ta2 +4.12, Ta3 −1.46. Vzz at Ta3 is unsure, since it changes much with the k-points.", "At another element's site that isn't called unsure, a coarser mesh of k-points may change the gradient by up to a quarter, or by 0.04 × 10²¹ V/m² where it is small."]}, "run_times": {"this_property": ["r²SCAN single point with electric field gradients, 2 runs (12 atoms): 10 s (880 k-points) and 16 s (440 k-points) on 16 vCPUs."]}}